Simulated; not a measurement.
{"formula": "La6Pt2AuN", "space_group": "P2_1/c", "property": "Bader charges", "method": {"name": "r²SCAN, with Bader's analysis of the density", "program": "our DFT code", "known_error": "In our tests on over 100 crystals, our DFT code's and VASP's mean charges of an element differed by 0.01 e in the median, and by about 0.3 e at most, in perchlorates, where our DFT code's match a calculation with all the electrons."}, "notes": ["Sites are numbered by element in the order of the structure's list, and are given only where an element's atoms differ by 0.05 e or more.", "A Bader charge is not an oxidation state: in a salt it's usually smaller, and in an alloy it also counts how the atoms share the space.", "Our own script averages the atoms' charges, and gives any maximum of the density on a bond between two like atoms of a non-metal or metalloid to those atoms.", "Electrons between the atoms, as in an electride, count as an atom's unless the density has a maximum there.", "The values leave out spin–orbit coupling."], "caution": "The crystal's structure or ground state is in some doubt; see the notes after the results.", "values": {"mean_charges_e": {"La": 1.25, "Pt": -2.07, "Au": -1.54, "N": -1.84}, "charges_of_unlike_sites_e": {"La1": 1.21, "La2": 1.27, "La3": 1.28}, "mean_basin_volumes_Å3": {"La": 26.3, "Pt": 36.2, "Au": 33.9, "N": 15.8}}, "structure": {"cell": {"a": 6.907, "b": 7.563, "c": 12.495, "beta": 120.97}, "sites": [["La", "4e", 0.1202, 0.0529, 0.2717], ["La", "4e", 0.2697, 0.655, 0.0725], ["La", "4e", 0.421, 0.2004, 0.0708], ["Pt", "4e", 0.3212, 0.1088, 0.7664], ["Au", "2a", 0, 0, 0], ["N", "2d", 0.5, 0, 0.5]], "relaxed_in": "r²SCAN", "starting_structure": "a calculated one from the Alexandria database"}, "ground_state": {"method": "r²SCAN", "program": "our DFT code", "energy_above_hull_meV_per_atom": 77, "magnetic_order": "ferromagnetic", "kind_of_order_is_decided_in_this_method": false}, "notes_on_the_results": {"notes": ["The remaining notes are on the crystal's structure and ground state.", "The magnetic order is undecided, since a rougher run with opposed spins, which are slight within the atomic spheres, ended near or below parallel spins and wasn't followed up. DFT often gives a metal weak moments that the real one lacks, so this one's may not be real."]}, "run_times": {"this_property": ["Our DFT code, r²SCAN single point with Bader charges (20 atoms, 168 k-points, spin-polarised): 4.1 min on 16 vCPUs (Intel Xeon)."]}}